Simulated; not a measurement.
{"formula": "Ca3Y2UAs6", "space_group": "C2/m", "property": "effective masses", "method": {"name": "r²SCAN+rVV10 without spin–orbit coupling or phonons, as the bare bands' conductivity masses, averaged over each edge's carriers at 300 K", "program": "The DFT code and BoltzTraP2 26.3.1"}, "notes": ["A carrier's mass is the harmonic mean over directions.", "The distance to the next band is the least at one k-point, among the states within 0.1 eV of the edge.", "A density-of-states mass gives the effective density of states at 300 K, and can lie under the conductivity mass where a band isn't parabolic.", "In reality an actinide's 5f bands are much changed by spin–orbit coupling and by correlation, which are left out, so the figures for any edge that is made of them are only a rough guide.", "Coordinates of k are in the reciprocal axes of the conventional cell.", "The remaining notes are on the crystal's structure and ground state.", "With spin–orbit coupling a gap in r²SCAN+rVV10 is usually too narrow, so it needn't be nearer the real one than the gap without."], "caution": "Some of these results are doubtful; see the notes after them.", "structure": {"cell": {"a": 7.149, "b": 12.373, "c": 7.213, "beta": 109.28}, "sites": [["Ca", "2a", 0, 0, 0], ["Ca", "4g", 0, 0.3298, 0], ["Y", "4h", 0, 0.1662, 0.5], ["U", "2d", 0, 0.5, 0.5], ["As", "4i", 0.2596, 0, 0.731], ["As", "8j", 0.2368, 0.3404, 0.7325]], "relaxed_in": "r²SCAN+rVV10", "starting_structure": "a calculated one from the Alexandria database"}, "values": {"electron_mass_mₑ": 16, "electron_masses_by_direction_mₑ": {"along b": 13, "at 3° from a": 16, "at 3° from the normal to the ab plane": 21}, "electron_density_of_states_mass_mₑ": 13, "effective_density_of_conduction_states_at_300_K_per_cm3": 1.1e+21, "conduction_bottom_at": "near k = (0.66, 0.01, −0.36)", "distance_to_the_next_conduction_band_eV": 0.14, "hole_mass_mₑ": 1.5, "hole_masses_by_direction_mₑ": {"at 15° from [101]": 0.82, "along b": 2.5, "at 14° from [10−1]": 2.7}, "hole_density_of_states_mass_mₑ": 4.3, "effective_density_of_valence_states_at_300_K_per_cm3": 2.2e+20, "valence_top_at": "near k = (0.38, 0.21, −0.33)", "distance_to_the_next_valence_band_eV": 0.0}, "ground_state": {"method": "r²SCAN+rVV10", "program": "dft", "energy_above_hull_meV_per_atom": 29, "magnetic_order": "none"}, "notes_on_the_results": {"notes": ["HSE06 puts the conduction bottom at zone-boundary point k = (0, 1, 0.5), so the electrons' masses may differ from these.", "HSE06 puts the valence top near k = (0.4, 0.3, −0.33), so the holes' masses may differ from these.", "With spin–orbit coupling the valence top is at Γ, so the holes' masses may differ from these.", "The remaining notes are on the crystal's structure and ground state.", "At its size, the gap in r²SCAN+rVV10 is typically 20 to 40% too narrow, by our tests, and can be under half the real one."], "on_the_method": {"known_error": "We have no test on bands as narrow as its electrons', whose masses depend strongly on the functional, and whose real carriers often hop as small polarons."}}, "run_times": {"this_property": ["r²SCAN+rVV10 single point with band energies, 6 runs (12 atoms, 84 k-points): from 13 s (bands at 54 k-points) to 51 s (bands at 267 k-points) on 16 vCPUs, summing to 3.1 min.", "r²SCAN+rVV10 single point with band energies (12 atoms, 84 k-points, bands at 2 k-points): 32 s on 4 vCPUs (Intel Xeon).", "BoltzTraP2, band interpolation and Boltzmann transport (12 atoms, 10 bands, 625 irreducible k-points): 31 s on 4 vCPUs (Intel Xeon).", "Together these used 54 vCPU-minutes."]}}